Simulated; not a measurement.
{"formula": "BaRhGa", "space_group": "P2_13", "property": "Bader charges", "method": {"name": "r²SCAN, with Bader's analysis of the density", "program": "our DFT code", "known_error": "In our tests on over 100 crystals, our DFT code's and VASP's mean charges of an element differed by 0.01 e in the median, and by about 0.3 e at most, in perchlorates, where our DFT code's match a calculation with all the electrons."}, "notes": ["A Bader charge is not an oxidation state: in a salt it's usually smaller, and in an alloy it also counts how the atoms share the space.", "Our own script averages the atoms' charges, and gives any maximum of the density on a bond between two like atoms of a non-metal or metalloid to those atoms.", "Electrons between the atoms, as in an electride, count as an atom's unless the density has a maximum there."], "values": {"mean_charges_e": {"Ba": 1.2, "Rh": -1.17, "Ga": -0.04}, "mean_basin_volumes_Å3": {"Ba": 28.3, "Rh": 27.8, "Ga": 22.2}}, "structure": {"cell": {"a": 6.791}, "sites": [["Ba", "4a", 0.0912, 0.0912, 0.0912], ["Rh", "4a", 0.8347, 0.8347, 0.8347], ["Ga", "4a", 0.4002, 0.4002, 0.4002]], "relaxed_in": "r²SCAN", "starting_structure": "a calculated one from the Alexandria database"}, "ground_state": {"method": "r²SCAN", "program": "our DFT code", "energy_above_hull_meV_per_atom": 59, "magnetic_order": "none"}, "notes_on_the_results": {"notes": ["The remaining notes are on the crystal's structure and ground state.", "The crystal lies 59 meV per atom above another structure of this formula, one from OQMD in space group P4/nmm."]}, "run_times": {"this_property": ["Our DFT code, r²SCAN single point with Bader charges (12 atoms, 250 k-points): 53 s on 4 vCPUs (Intel Xeon)."]}}